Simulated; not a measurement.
{"formula": "Sc2TiIn3", "space_group": "Cmmm", "property": "electric field gradients and quadrupole couplings", "method": {"name": "r²SCAN", "program": "dft", "known_error": "In our tests on 74 crystals, none a known magnet or with a U, 83 quadrupole couplings lay typically 10% from the measured ones, but small ones can be far off, and in four salts with nearly degenerate d orbitals Fe's Mössbauer splittings were mostly 1.6 to 3 times too large."}, "notes": ["The gradients are for atoms at rest. Vzz is the tensor's principal value of largest size. A coupling is the size of eQVzz/h, for the isotope's tabulated quadrupole moment Q (Stone, IAEA, INDC(NDS)-0833, 2021). A site's number counts its element's sites in the structure's order.", "Spin–orbit coupling is left out, which can move the gradients at and beside In. In our tests it moved some heavy elements' by next to nothing, and Bi's in Bi₂Se₃ by over half.", "The gradients are those of the magnetic state, whose order, uneven filling of the orbitals or slight distortion can give a site a gradient or an asymmetry that the structure's symmetry forbids. Where it makes a site's atoms differ, the largest is given. An NQR line leaves out the hyperfine field of that order, which would split it.", "The remaining notes are on the crystal's structure and ground state.", "r²SCAN can give a metal moments that are too large, or that the real one lacks, and can choose the wrong order."], "caution": "Some of these results are doubtful; see the notes after them.", "values": {"sites": {"Sc1": {"Vzz_1e21_V_per_m2": 1.06, "asymmetry": 0.45, "isotope": "45Sc", "quadrupole_coupling_size_MHz": 5.62, "highest_NQR_line_MHz": 1.18}, "Sc2": {"Vzz_1e21_V_per_m2": 1.05, "asymmetry": 0.47, "isotope": "45Sc", "quadrupole_coupling_size_MHz": 5.58, "highest_NQR_line_MHz": 1.17}, "Sc3": {"Vzz_1e21_V_per_m2": 1.29, "asymmetry": 0.19, "isotope": "45Sc", "quadrupole_coupling_size_MHz": 6.88, "highest_NQR_line_MHz": 1.47}, "Ti": {"Vzz_1e21_V_per_m2": -0.36, "asymmetry": 0.8, "isotope": "49Ti", "quadrupole_coupling_size_MHz": 2.17, "highest_NQR_line_MHz": 0.433}, "In1": {"Vzz_1e21_V_per_m2": -13.9, "asymmetry": 0.09, "Vzz_axis": "along c", "isotope": "115In", "quadrupole_coupling_size_MHz": 259, "highest_NQR_line_MHz": 43.2}, "In2": {"Vzz_1e21_V_per_m2": -14.1, "asymmetry": 0.05, "Vzz_axis": "along c", "isotope": "115In", "quadrupole_coupling_size_MHz": 263, "highest_NQR_line_MHz": 43.8}}}, "structure": {"cell": {"a": 4.398, "b": 13.197, "c": 8.787}, "sites": [["Sc", "2a", 0, 0, 0], ["Sc", "2d", 0, 0, 0.5], ["Sc", "4i", 0, 0.3341, 0], ["Ti", "4j", 0, 0.3278, 0.5], ["In", "4l", 0, 0.5, 0.2558], ["In", "8n", 0, 0.1678, 0.255]], "relaxed_in": "r²SCAN", "starting_structure": "a calculated one from the Alexandria database"}, "ground_state": {"method": "r²SCAN", "program": "dft", "energy_above_hull_meV_per_atom": 0, "magnetic_order": "ferromagnetic"}, "notes_on_the_results": {"notes": ["By Löwdin's projections, In1's p orbital along the axis of Vzz holds 1.04 electrons, and the two across it 0.75 each on average; In2's p orbital along the axis of Vzz holds 1.05 electrons, and the two across it 0.75 each on average. These counts move charge from anions to cations, so they compare only between sites with like neighbours, and to about 0.03 electron. In our tests such counts followed large changes of a gradient, but not always those of about 10%.", "At Sc1, Sc2, Sc3 and Ti, a coarser mesh of k-points may change the gradient by up to a quarter, or by 0.04 × 10²¹ V/m² where it is small.", "Where the asymmetry is near 1, Vzz's sign and axis say little."]}, "run_times": {"this_property": ["r²SCAN single point with electric field gradients, 2 runs (12 atoms, spin-polarised): 62 s (400 k-points) and 72 s (750 k-points) on 16 vCPUs (AMD EPYC).", "r²SCAN single point (12 atoms, 384 k-points, spin-polarised): 48 s on 16 vCPUs (AMD EPYC).", "Together these used 49 vCPU-minutes."]}}